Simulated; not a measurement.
{"formula": "LaMn2Ni3", "space_group": "P6/mmm", "property": "magnetocrystalline anisotropy and orbital moments", "method": {"name": "r²SCAN with spin–orbit coupling, in the projected form, by second variation, summed by tetrahedra", "program": "dft", "known_error": "On 20 ferromagnetic metals in our tests, given their measured structures and orders, it had the measured easy direction for 16 and the anisotropy constant within a factor of two for 10, but another order can reverse its sign. r²SCAN has no unique form for spins that can tilt. On 60 random magnets with small cells, in the DFT code but with smearing, older PAW data and coarser k-meshes, the spin–orbit part in its multicollinear form, which we trust less, differed from the projected form's by a median of 21%, and had the other sign for 6. In the projected form, second variation came within 10% of self-consistent runs for 56 of the 58 of those that had both."}, "notes": ["The anisotropy is for 0 K, and includes the dipolar energy. We haven't tested the orbital moments against measurements.", "The remaining notes are on the crystal's structure and ground state.", "r²SCAN can give a metal moments that are too large, or that the real one lacks, and can choose the wrong order.", "r²SCAN's large moments on Mn made several metals' volumes over 5% too large in our tests."], "structure": {"cell": {"a": 5.26, "c": 3.914}, "sites": [["La", "1a", 0, 0, 0], ["Mn", "2c", "1/3", "2/3", 0], ["Ni", "3g", 0.5, 0, 0.5]], "relaxed_in": "r²SCAN", "starting_structure": "a calculated one from the Materials Project"}, "values": {"anisotropy_constant_MJ_per_m3": -0.83, "anisotropy_energy_meV_per_magnetic_atom": -0.097, "easy_plane_at_right_angles_to": "c", "direction_is_clear_of_the_k_point_error": true, "field_that_turns_it_out_of_the_plane_T": 2.0, "spin_magnetisation_T": 1.05, "orbital_moments_μB": {"spins along c": {"La": -0.018, "Mn": -0.002, "Ni": 0.036}, "spins along a": {"La": -0.01, "Mn": 0.009, "Ni": 0.034}}}, "ground_state": {"method": "r²SCAN", "program": "dft", "energy_above_hull_meV_per_atom": 39, "magnetic_order": "ferromagnetic"}, "notes_on_the_results": {"notes": ["Spin–orbit coupling is added to the collinear state by second variation. In r²SCAN the spin moments within atomic spheres are La −0.15, Mn 3.56, Ni 0.61 μB. The magnetic atoms are taken to be those of Mn and Ni.", "The spins lie in the plane at right angles to c. Along c they cost 0.097 meV per magnetic atom more, so K = −0.83 MJ/m³, to within about 0.02 from the k-points and how they are summed.", "In meV per magnetic atom, the energy along a less that along c is made of −0.109 from spin–orbit coupling in second variation with smearing, −0.001 from removing the smearing and +0.012 from the dipolar fields between the atoms (without a sample's shape). Half the change in each element's spin–orbit energy is La +0.018, Mn −0.093, Ni −0.035. That splits what two elements cause together equally between them, and would add up to the first part if second order were exact.", "Orbital moments are means over a site's atoms, projected on orthogonalised (Löwdin) atomic orbitals, in second variation, and positive where parallel to the atom's spin.", "As a magnet it has no easy axis, and so no magnetic hardness.", "The dipolar part is summed over the spin density of the run without spin–orbit coupling. It leaves out each atom's field on itself, taking an atom to be all the points that lie nearest to it.", "In its projected form, r²SCAN sees the spin density only along the direction that is being tested, so a tilt of the spins away from that direction has no exchange field.", "The finest k-mesh has 3,920 points. The directions' energies are summed on it by tetrahedra, which have no smearing but converge more slowly with the k-mesh. The density, the spin and orbital moments and the elements' shares have a Gaussian smearing of 0.1 eV. The PAW data and the cutoff, of 528 eV, are the defaults of the DFT code."]}, "run_times": {"this_property": ["r²SCAN single point (6 atoms, 490 k-points, spin-polarised): 11 s on 4 vCPUs (Intel Xeon).", "NumPy and SciPy, dipolar sum over the spin density: 2 s on 4 vCPUs (Intel Xeon).", "r²SCAN single point with force-theorem magnetic anisotropy, continued from the converged state (6 atoms, 490 k-points, 3,920-point k-mesh for the non-self-consistent bands, spin-polarised): 87 s on 4 vCPUs (Intel Xeon).", "Together these used 6.7 vCPU-minutes."]}}